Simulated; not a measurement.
{"formula": "SrCaAuSb", "space_group": "F-43m", "property": "dielectric response", "method": {"name": "r²SCAN perturbation theory for the field, and r²SCAN+rVV10 finite displacements for the vibrations, at 0 K", "program": "dft"}, "notes": ["In our tests on crystals that have gaps under 1.5 eV and no Pb or Bi, the electronic permittivity was up to 40% off.", "The indices and the reflectance, at normal incidence, hold well below the gap and above the vibrations, and the polarisability is by Clausius and Mossotti's relation.", "The listed frequencies are harmonic, at Γ and transverse, with each degenerate set given once. Stability away from Γ wasn't calculated.", "The static permittivity is for a cell that keeps its shape, so it leaves out any part from a piezoelectric strain.", "The values leave out spin–orbit coupling.", "The remaining notes are on the crystal's structure and ground state.", "Without spin–orbit coupling, a narrow gap in r²SCAN+rVV10 of a compound of Sb, Te, Hg or Tl can be too wide as well as too narrow.", "With spin–orbit coupling a gap in r²SCAN+rVV10 is usually too narrow, so it needn't be nearer the real one than the gap without."], "caution": "Some of these results are doubtful; see the notes after them.", "values": {"static_permittivity": 35.7, "electronic_permittivity": 23.2, "ionic_permittivity": 12.5, "refractive_index": 4.82, "principal_refractive_indices": [4.817, 4.817, 4.817], "birefringence": 0.0, "reflectance_below_the_gap": 0.431, "electronic_polarisability_Å3_per_formula_unit": 23.5, "static_permittivity_tensor": [[35.7, 0, 0], [0, 35.7, 0], [0, 0, 35.7]], "electronic_permittivity_tensor": [[23.2, 0, 0], [0, 23.2, 0], [0, 0, 23.2]], "born_charges_e": [{"site": "Sr", "mean": 2.78}, {"site": "Ca", "mean": 2.85}, {"site": "Au", "mean": -0.77}, {"site": "Sb", "mean": -4.86}], "infrared_active_frequencies_cm-1": [48, 128, 154], "permittivity_that_each_adds": [0.18, 10.5, 1.8], "other_optical_frequencies_cm-1": [], "highest_polar_longitudinal_frequency_cm-1": 169}, "structure": {"cell": {"a": 7.646}, "sites": [["Sr", "4a", 0, 0, 0], ["Ca", "4b", 0.5, 0.5, 0.5], ["Au", "4c", 0.25, 0.25, 0.25], ["Sb", "4d", 0.75, 0.75, 0.75]], "relaxed_in": "r²SCAN+rVV10", "starting_structure": "a calculated one from the Alexandria database"}, "ground_state": {"method": "r²SCAN+rVV10", "program": "dft", "energy_above_hull_meV_per_atom": 47, "magnetic_order": "none"}, "notes_on_the_results": {"notes": ["The least direct gap is only 0.80 eV in r²SCAN+rVV10, whose gaps are usually too narrow, so the electronic permittivity and the figures that grow with it may be too large. In our tests r²SCAN's ε∞ was 7% above measurement in GaAs, but 29% in Cu₂O, whose band edge has d states.", "Of the 12.5 that the ions add to the mean permittivity, 10.5 comes from the vibration at 128 cm⁻¹ (kinetic energy 48% Sr and 45% Sb) and 1.80 from that at 154 cm⁻¹ (77% Ca and 22% Sr). The lowest vibration that adds 0.1 or more is at 48 cm⁻¹ (56% Au, 26% Sb and 11% Sr), and adds 0.18. The polar vibrations' mean frequency, weighted by what each adds and taken over inverse squares, is 125 cm⁻¹.", "The lowest optical vibration's kinetic energy is 56% Au, 26% Sb and 11% Sr, and the highest one's 77% Ca and 22% Sr."], "on_the_method": {"known_error": "In our tests against measurements, in r²SCAN, electronic permittivities over 5, in transition metals' compounds, were typically 16% too high (12 crystals), and static ones from 20 to 40 were 16% off (20, mostly measured at room temperature)."}}, "run_times": {"this_property": ["r²SCAN+rVV10 finite-difference Γ-point phonons with their ground state (4 atoms, 6×6×6 k-mesh): 28 s on 4 vCPUs (AMD EPYC).", "r²SCAN DFPT permittivity and Born charges with their ground state (4 atoms, 6×6×6 k-mesh, 10×10×10 k-mesh for the density and further k-points of its own for the field's response): 99 s on 4 vCPUs (AMD EPYC).", "Together these used 8.5 vCPU-minutes."]}}